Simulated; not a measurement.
{"material": "amorphous Si₅₁Ge₂₅Sr₂₄ oxide", "family": "silicate glasses and oxynitrides", "design": {"base": "Si", "second": "Sr", "second_percent": 24, "third": "Ge", "third_percent": 25, "fourth": null, "fourth_percent": 0, "nitrogen": 0}, "nominal_atomic_percent": {"Ge": 9.06, "O": 63.77, "Si": 18.48, "Sr": 8.7}, "method": "One cell of this glass, which learned potentials quenched from the melt and DFT then relaxed. One cell's values scatter about the glass's. Springs kept the hot anions from pairing. So fast a quench leaves more disorder than a real glass has, and the composition may really crystallise or unmix. VASP then calculated the cells in r²SCAN+rVV10 at one k-point, without spin. A cell counts as relaxed if no force is over 0.15 eV/Å. A learned potential proposes how the ions follow a strain or a field, and directions in which it slides are pinned. That can leave one cell's modulus a fifth too high. The moduli are Voigt's averages, an upper bound. Neighbours are counted within 1.32 times the cation's usual distance to its three nearest anions, and their means are over the cations. The mean bond length averages each kind of bond's median. The formation energy is from the elements' crystals and molecules, whose runs had their own cutoff and k-meshes, with no correction. The electrons' responses are plain r²SCAN's. The spectrum is of independent electrons on a finer mesh, with the empty bands raised by HSE06's shift. Tauc's line is fitted where α is 30,000 to 200,000 per cm, and no gap is given where it ends well below the cells' lowest transitions. The index is at 633 nm, from ε∞ in a finite field, with that spectrum's dispersion.", "check_against_measurements": {"summary": "Against measurements on dense films and bulk glasses of oxides and oxynitrides, this method's mean error, and its root-mean-square error in a change, were: density 1% low and 5% (45 cases); Young's modulus 18% low and 21% (29 cases); index 1% high and 3% (34 cases); dielectric constant κ 3% low and 37% (76 cases); Tauc gap 13% low and 23% (31 cases, and 1 with no value). Over amorphous materials of all sorts, they were 1% high and 2% for 50 bond lengths, and 1% high and 13% for 53 coordination numbers. No formation energy or thermal conductivity was compared.", "properties": {"density": {"bar": "met", "least_change_taken_as_resolved": "12%"}, "Young's modulus": {"bar": "missed, with an error in a change of 21% (23% among films), against a bar of 11% and 64% for predicting no change", "least_change_taken_as_resolved": "26%"}, "refractive index": {"bar": "missed, with an error in a change of 4.1% among films, against a bar of 3.5% and 19% for predicting no change", "least_change_taken_as_resolved": "7%"}, "dielectric constant κ": {"bar": "missed, with an error in a change of 37% (45% among films), against a bar of 15% and 90% for predicting no change", "least_change_taken_as_resolved": "45%"}, "Tauc gap": {"bar": "missed, with an error in a change of 23%, against a bar of 9% and 39% for predicting no change", "least_change_taken_as_resolved": "26%"}, "mean bond length": {"bar": "missed, with an error in a change of 2.7% among films, against a bar of 2% and 22% for predicting no change", "least_change_taken_as_resolved": "4%"}, "mean coordination number": {"bar": "missed, with an error in a change of 13% (15% among films), against a bar of 10% and 69% for predicting no change", "least_change_taken_as_resolved": "17%"}}}, "atoms_in_the_cell": {"Ge": 9, "O": 63, "Si": 18, "Sr": 9}, "density_g_per_cm3": 3.532, "youngs_modulus_gpa": 75.963, "mean_coordination": 4.917, "mean_bond_length_angstrom": 2.012, "formation_energy_ev_per_atom": -2.753, "bulk_modulus_gpa": 58.411, "shear_modulus_gpa": 29.598, "failures": [], "structure_from_the_learned_potential": {"cubic_cell_side_angstrom": 11.193, "positions_angstrom": {"Ge": [[1.499, 9.699, 4.129], [4.159, 2.018, 8.441], [5.668, 10.745, 10.885], [0.679, 10.532, 1.26], [0.782, 10.754, 6.911], [4.854, 9.533, 4.816], [1.029, 8.168, 8.546], [2.522, 10.866, 9.802], [6.018, 7.067, 5.346]], "O": [[4.153, 10.173, 10.273], [0.974, 7.949, 4.119], [8.727, 7.786, 11.037], [0.59, 4.995, 9.842], [3.212, 1.431, 9.773], [4.889, 5.998, 4.484], [5.997, 7.901, 11.044], [9.294, 9.817, 9.225], [8.386, 1.616, 0.646], [7.263, 5.536, 0.218], [10.712, 9.848, 4.313], [10.721, 7.677, 9.348], [4.801, 3.559, 8.823], [6.266, 8.574, 4.325], [9.118, 5.302, 2.572], [7.719, 0.171, 3.288], [10.46, 0.398, 1.632], [9.988, 2.776, 2.467], [3.445, 2.205, 6.819], [7.434, 10.647, 7.298], [2.034, 9.031, 9.659], [6.044, 1.264, 10.701], [7.643, 6.406, 4.606], [8.842, 2.989, 6.091], [3.367, 2.529, 1.77], [6.622, 3.87, 4.743], [10.722, 4.531, 4.428], [4.948, 10.705, 6.139], [6.322, 6.199, 6.924], [6.734, 3.771, 7.32], [9.595, 7.726, 3.303], [5.91, 5.525, 9.273], [5.018, 10.961, 3.592], [5.841, 1.82, 2.201], [1.601, 0.205, 8.327], [1.559, 0.161, 0.011], [3.207, 9.08, 4.313], [4.151, 5.022, 6.931], [10.38, 0.154, 6.972], [0.437, 4.75, 1.852], [10.144, 7.527, 5.886], [6.267, 10.486, 1.318], [1.67, 10.991, 5.389], [0.373, 2.392, 5.824], [1.039, 8.987, 7.011], [6.844, 10.062, 9.751], [2.151, 3.929, 7.987], [7.486, 7.325, 2.04], [5.237, 3.769, 0.235], [5.158, 4.285, 2.65], [4.764, 8.13, 6.203], [8.311, 1.073, 9.252], [11.168, 9.0, 1.085], [5.483, 0.896, 8.177], [1.665, 6.6, 7.992], [6.678, 1.509, 5.842], [7.448, 3.404, 10.053], [1.89, 4.548, 5.582], [3.987, 3.538, 4.912], [10.757, 2.376, 10.993], [1.708, 10.721, 2.696], [11.049, 4.694, 7.184], [8.143, 7.529, 8.473]], "Si": [[4.874, 3.037, 1.663], [1.072, 5.08, 8.338], [6.259, 0.312, 2.67], [10.566, 8.21, 4.553], [6.127, 0.347, 6.81], [7.225, 7.14, 0.428], [5.175, 4.412, 4.235], [7.526, 1.864, 10.491], [10.439, 4.337, 2.814], [0.355, 3.959, 5.708], [7.259, 3.034, 5.983], [3.121, 3.805, 6.476], [6.349, 4.529, 10.524], [9.953, 1.872, 1.062], [9.155, 8.195, 9.46], [8.01, 10.714, 8.817], [5.546, 4.793, 7.804], [8.384, 6.615, 3.197]], "Sr": [[8.757, 9.676, 1.898], [10.47, 2.206, 8.23], [2.709, 6.953, 5.59], [9.64, 1.016, 4.731], [5.682, 8.008, 8.671], [3.159, 1.383, 4.04], [8.791, 5.859, 6.797], [11.043, 6.633, 0.508], [1.82, 3.174, 0.037]]}}, "structure_relaxed_by_dft": {"cubic_cell_side_angstrom": 11.159, "positions_angstrom": {"Ge": [[1.503, 9.663, 4.114], [4.163, 2.017, 8.424], [5.661, 10.678, 10.851], [0.674, 10.493, 1.249], [0.766, 10.733, 6.878], [4.839, 9.515, 4.811], [1.007, 8.137, 8.501], [2.512, 10.83, 9.757], [6.013, 7.063, 5.339]], "O": [[4.15, 10.121, 10.193], [0.969, 7.909, 4.089], [8.692, 7.756, 11.013], [0.591, 4.972, 9.818], [3.208, 1.427, 9.749], [4.885, 5.998, 4.46], [5.969, 7.926, 11.026], [9.303, 9.792, 9.209], [8.348, 1.586, 0.643], [7.201, 5.525, 0.239], [10.685, 9.817, 4.323], [10.674, 7.616, 9.308], [4.802, 3.564, 8.807], [6.279, 8.577, 4.337], [9.083, 5.286, 2.553], [7.698, 0.172, 3.289], [10.427, 0.396, 1.639], [9.94, 2.762, 2.46], [3.449, 2.194, 6.797], [7.428, 10.602, 7.257], [1.991, 9.011, 9.627], [6.014, 1.244, 10.665], [7.628, 6.385, 4.611], [8.842, 3.006, 6.071], [3.339, 2.515, 1.788], [6.615, 3.863, 4.713], [10.679, 4.515, 4.412], [4.926, 10.688, 6.138], [6.305, 6.187, 6.911], [6.72, 3.768, 7.292], [9.563, 7.704, 3.304], [5.891, 5.532, 9.25], [4.992, 10.945, 3.595], [5.829, 1.825, 2.197], [1.576, 0.226, 8.299], [1.561, 0.164, 0.01], [3.206, 9.043, 4.284], [4.136, 5.025, 6.911], [10.319, 0.155, 6.958], [0.444, 4.715, 1.845], [10.131, 7.475, 5.886], [6.242, 10.446, 1.329], [1.684, 10.959, 5.375], [0.401, 2.36, 5.778], [1.029, 8.961, 6.966], [6.856, 10.031, 9.716], [2.15, 3.904, 7.962], [7.446, 7.312, 2.051], [5.184, 3.749, 0.224], [5.144, 4.289, 2.624], [4.739, 8.113, 6.19], [8.297, 1.08, 9.211], [11.108, 8.966, 1.074], [5.508, 0.919, 8.158], [1.665, 6.572, 7.952], [6.684, 1.51, 5.811], [7.423, 3.399, 10.035], [1.881, 4.531, 5.561], [3.985, 3.537, 4.897], [10.713, 2.362, 10.947], [1.706, 10.69, 2.68], [11.016, 4.655, 7.165], [8.095, 7.529, 8.447]], "Si": [[4.846, 3.024, 1.66], [1.072, 5.058, 8.311], [6.236, 0.316, 2.67], [10.538, 8.177, 4.553], [6.126, 0.353, 6.786], [7.184, 7.131, 0.438], [5.167, 4.412, 4.211], [7.493, 1.85, 10.452], [10.399, 4.318, 2.801], [0.348, 3.932, 5.683], [7.257, 3.037, 5.957], [3.115, 3.795, 6.456], [6.304, 4.515, 10.492], [9.911, 1.857, 1.057], [9.122, 8.171, 9.443], [8.018, 10.681, 8.772], [5.534, 4.801, 7.777], [8.355, 6.595, 3.193]], "Sr": [[8.729, 9.643, 1.906], [10.474, 2.191, 8.237], [2.702, 6.919, 5.549], [9.602, 1.001, 4.715], [5.647, 8.002, 8.645], [3.12, 1.393, 4.051], [8.769, 5.832, 6.809], [11.034, 6.604, 0.511], [1.819, 3.155, 0.032]]}}, "run_times": ["melt and quench on the learned potential PET-MAD-S 1.6 (with VASP's single points, to correct its pressure), 6 runs (97 to 102 atoms): 9,012 to 10,513 s each on 4 vCPUs (AMD EPYC).", "r²SCAN+rVV10 relaxation in VASP, 6 runs (97 to 102 atoms): 497 to 3,884 s each on 16 vCPUs (AMD EPYC, Intel Xeon).", "r²SCAN response to a field in VASP, 4 runs (97 to 102 atoms): 1,805 to 3,450 s each on 16 vCPUs (AMD EPYC).", "r²SCAN+rVV10 force constants in VASP, 4 runs (97 to 102 atoms): 1,348 to 2,225 s each on 16 vCPUs (AMD EPYC, Intel Xeon).", "r²SCAN+rVV10 elastic constants in VASP, 6 runs (97 to 102 atoms): 1,607 to 2,776 s each on 16 vCPUs (AMD EPYC, Intel Xeon).", "HSE06 levels in VASP, 4 runs (97 to 102 atoms): 218 to 269 s each on 16 vCPUs (AMD EPYC, Intel Xeon).", "r²SCAN optical spectrum in VASP, 4 runs (97 to 102 atoms): 637 to 1,315 s each on 16 vCPUs (AMD EPYC)."]}